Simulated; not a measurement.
{"formula": "BaTb2O4", "space_group": "Pnma", "property": "Bader charges", "method": {"name": "r²SCAN, with Bader's analysis of the density", "program": "our DFT code", "known_error": "In our tests on ten compounds of lanthanides with 4f in the core, our DFT code's charge on the lanthanide was 0.03 to 0.08 e higher than VASP's, and no other element's differed by more."}, "notes": ["A Bader charge is not an oxidation state: in a salt it's usually smaller, and in an alloy it also counts how the atoms share the space.", "Our own script averages the atoms' charges, and gives any maximum of the density on a bond between two like atoms of a non-metal or metalloid to those atoms.", "The remaining notes are on the crystal's structure and ground state.", "Tb is calculated as trivalent, with its 4f electrons held in the core, so their moment and levels are left out. Its PAW file is pslibrary's, regenerated with an added f projector that was set by agreement with VASP.", "Tb's filled 4f level can really lie above the anions' bands, and narrow the gap greatly.", "The gap in r²SCAN is usually too narrow, unless a real 4f level lies inside it."], "caution": "The crystal's structure or ground state is in some doubt; see the notes after the results.", "structure": {"cell": {"a": 10.44, "b": 3.476, "c": 12.169}, "sites": [["Ba", "4c", 0.2473, 0.25, 0.1487], ["Tb", "4c", 0.0749, 0.25, 0.3889], ["Tb", "4c", 0.0775, 0.25, 0.8904], ["O", "4c", 0.0706, 0.25, 0.5747], ["O", "4c", 0.29, 0.25, 0.8391], ["O", "4c", 0.3831, 0.25, 0.5183], ["O", "4c", 0.482, 0.25, 0.2827]], "relaxed_in": "r²SCAN", "starting_structure": "a calculated one from the Materials Project"}, "values": {"mean_charges_e": {"Ba": 1.51, "Tb": 2.14, "O": -1.45}, "mean_basin_volumes_Å3": {"Ba": 22.4, "Tb": 14.1, "O": 15.0}}, "ground_state": {"method": "r²SCAN", "program": "our DFT code", "energy_above_hull_meV_per_atom": 0, "magnetic_order_without_4f_moments": "none"}, "notes_on_the_results": {"notes": ["The remaining notes are on the crystal's structure and ground state.", "Learned potentials relaxed some other structures of this formula and put them higher, and DFT didn't calculate them, so one may still be lower."]}, "run_times": {"this_property": ["Our DFT code, r²SCAN single point with Bader charges (28 atoms, 108 k-points): 20 s on 16 vCPUs (AMD EPYC)."]}}